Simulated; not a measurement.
{"formula": "EuBiW2O9", "space_group": "Pnma", "property": "a calculation that gave no result", "of": "relaxed structure and ground state", "method": {"name": "vdW-DF2", "program": "VASP 6.6.1", "in_general": "The crystal is relaxed with density functional theory in VASP, a plane-wave PAW code, using vdW-DF2, a nonlocal van der Waals functional, with spin. DFT starts from a learned potential's guess (PET-MAD or PET-OMat) where that lies near the starting structure, and from the starting structure too where the guess goes far. A few collinear magnetic orders are tried wherever a moment survives, and the relaxation keeps the starting symmetry unless such an order lowers it. All this is at 0 K, for perfectly ordered crystals, without zero-point energy, spin–orbit coupling or a Hubbard U. VASP gives the energies, forces and stresses, and our own optimiser moves the atoms and the cell, with the stress corrected for the finite cutoff."}, "notes": ["Its times may leave out other runs that it had begun."], "structure": {"relaxed_in": null, "starting_structure": "a measured one from the Crystallography Open Database", "before_relaxation": {"space_group": "Pnma", "cell": {"a": 32.295, "b": 5.652, "c": 3.985}, "sites": [["Eu", "4c", 0.1667, 0.25, 0.2364], ["Bi", "4c", 0.0276, 0.25, 0.794], ["W", "4c", 0.294, 0.25, 0.3002], ["W", "4c", 0.422, 0.25, 0.7976], ["O", "4c", 0.2414, 0.25, 0.226], ["O", "4c", 0.2984, 0.25, 0.742], ["O", "4c", 0.4269, 0.25, 0.243], ["O", "8d", 0.0281, 0.5237, 0.2357], ["O", "8d", 0.1114, 0.5047, 0.2329], ["O", "8d", 0.1788, 0.0254, 0.7294]]}}, "notes_on_the_results": {"notes": ["It was stopped before it finished."]}, "run_times": {"this_calculation": ["The learned potential PET-OMat, first guess at the structure, which DFT may not use (52 atoms): 15 s on 4 vCPUs (AMD EPYC).", "VASP, vdW-DF2 single point, 2 runs (52 atoms, spin-polarised, light settings): 23 min (15 k-points) and 3.0 h (18 k-points) on 32 vCPUs.", "The learned potential PET-OMat, finite-difference Hessian to precondition DFT's relaxation, 3 runs (52 atoms): 13 to 22 s each on 4 vCPUs, summing to 52 s.", "VASP, vdW-DF2 relaxation, unfinished, 2 runs (52 atoms, spin-polarised): 5.0 h (18 k-points) and 10 h (36 k-points) on 32 vCPUs (Intel Xeon).", "VASP, vdW-DF2 relaxation (52 atoms, 18 k-points, spin-polarised, 9 steps): 6.6 h on 32 vCPUs (Intel Xeon).", "Together these used 800 vCPU-hours."]}}